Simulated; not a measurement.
{"formula": "SrGeSe2", "space_group": "Pmc2_1", "property": "Seebeck coefficient against doping and temperature", "of": {"carriers": "electrons"}, "method": {"name": "Boltzmann equation at a constant relaxation time, on HSE06's bands with spin–orbit coupling, as our own script fitted them to its levels and r²SCAN's", "program": "The DFT code and BoltzTraP2 26.3.1", "known_error": "In our tests on 16 doped crystals with gaps under 1 eV in r²SCAN, it missed 66 measured coefficients by 20 μV/K in the median, and nine in ten by under 70. Our checks add no k-points between the lines that a note describes, so a value can occasionally be off by several times what they show, above all where many bands cross near an edge, as in a supercell."}, "notes": ["Each mass is that of one parabolic band with as many electrons and the same conductivity or Seebeck coefficient.", "The values without an axis are for grains of all orientations side by side.", "While one sign of carrier conducts, the coefficient depends on how the relaxation time changes with energy, and not on its length. The second set of values has scattering in proportion to the density of states, which in doped crystals missed measurements by more, nearly always falling short, and sometimes had the wrong sign.", "Doping only moves the Fermi level in the static crystal's bands, which is crude at 10²¹ per cm³. Phonon drag and polarons are left out, and whether the crystal can be so doped or so heated isn't calculated."], "caution": "Some of these results are doubtful; see the notes after them.", "structure": {"cell": {"a": 4.204, "b": 4.282, "c": 11.469}, "sites": [["Sr", "2a", 0, 0.2165, 0], ["Ge", "2b", 0.5, 0.3665, 0.2294], ["Se", "2a", 0, 0.2639, 0.718], ["Se", "2b", 0.5, 0.2851, 0.4377]], "relaxed_in": "r²SCAN+rVV10", "starting_structure": "a calculated one from the Open Quantum Materials Database"}, "values": {"net_doping_per_cm3": [1e+18, 1e+19, 1e+20, 1e+21], "seebeck_coefficient_microvolt_per_K": {"300 K": [-362, -175, -50, null], "600 K": [-450, -256, -96, null], "900 K": [-503, -311, -139, null]}, "seebeck_coefficient_with_scattering_by_density_of_states_microvolt_per_K": {"300 K": [-322, -140, -26, null], "600 K": [-404, -211, -54, null], "900 K": [-450, -255, -81, null]}, "seebeck_coefficient_by_axis_microvolt_per_K": {"a": {"300 K": [-384, -195, -60, null], "600 K": [-477, -281, -114, null], "900 K": [-531, -339, -163, null]}, "b": {"300 K": [-354, -166, -43, null], "600 K": [-437, -244, -86, null], "900 K": [-489, -296, -127, null]}, "c": {"300 K": [-354, -166, -41, null], "600 K": [-435, -241, -76, null], "900 K": [-478, -284, -103, null]}}, "conductivity_over_relaxation_time_1e18_per_ohm_m_s": {"300 K": [0.087, 0.87, 8.2, null], "600 K": [0.085, 0.85, 8.0, null], "900 K": [0.083, 0.82, 7.7, null]}, "conductivity_over_relaxation_time_by_axis_1e18_per_ohm_m_s": {"a": {"300 K": [0.073, 0.78, 10, null], "600 K": [0.087, 0.9, 10, null], "900 K": [0.096, 0.97, 11, null]}, "b": {"300 K": [0.12, 1.2, 9.2, null], "600 K": [0.11, 1.1, 8.8, null], "900 K": [0.099, 0.96, 8.3, null]}, "c": {"300 K": [0.068, 0.65, 5.1, null], "600 K": [0.06, 0.59, 4.8, null], "900 K": [0.054, 0.52, 4.2, null]}}, "undoped_seebeck_coefficient_microvolt_per_K": {"600 K": -249, "900 K": -214}, "undoped_seebeck_coefficient_with_scattering_by_density_of_states_microvolt_per_K": {"600 K": -749, "900 K": -568}, "undoped_seebeck_coefficient_by_axis_microvolt_per_K": {"a": {"600 K": 22, "900 K": -77}, "b": {"600 K": -500, "900 K": -345}, "c": {"600 K": -359, "900 K": -286}}, "undoped_conductivity_over_relaxation_time_1e18_per_ohm_m_s": {"600 K": 0.00012, "900 K": 0.0078}, "undoped_conductivity_over_relaxation_time_by_axis_1e18_per_ohm_m_s": {"a": {"600 K": 0.00015, "900 K": 0.01}, "b": {"600 K": 0.00013, "900 K": 0.0083}, "c": {"600 K": 7.9e-05, "900 K": 0.0047}}, "undoped_carriers_of_each_sign_per_cm3": {"600 K": 910000000000000.0, "900 K": 6.5e+16}, "fermi_level_above_the_conduction_band_bottom_eV": {"300 K": [-0.04, 0.03, 0.21, null], "600 K": [-0.14, -0.01, 0.2, null], "900 K": [-0.26, -0.07, 0.18, null]}, "conductivity_mass_in_electron_masses": {"300 K": [0.32, 0.33, 0.34, null], "600 K": [0.33, 0.33, 0.35, null], "900 K": [0.34, 0.34, 0.36, null]}, "seebeck_mass_in_electron_masses": {"300 K": [0.36, 0.36, 0.36, null], "600 K": [0.36, 0.36, 0.37, null], "900 K": [0.37, 0.37, 0.39, null]}, "highest_power_factor_over_relaxation_time_1e10_W_per_m_K2_s": {"300 K": 2.8, "600 K": 9.4, "900 K": 21}, "doping_at_that_power_factor_per_cm3": {"300 K": 2e+19, "600 K": 5e+20, "900 K": 5e+20}, "seebeck_coefficient_at_that_power_factor_microvolt_per_K": {"300 K": -134, "600 K": -56, "900 K": -80}, "with_a_coefficient_of_at_least_100_microvolt_per_K": {"highest_power_factor_over_relaxation_time_1e10_W_per_m_K2_s": {"600 K": 7.7, "900 K": 16}, "doping_at_that_power_factor_per_cm3": {"600 K": 5e+19, "900 K": 2e+20}, "seebeck_coefficient_at_that_power_factor_microvolt_per_K": {"600 K": -131, "900 K": -100}}, "gap_of_these_bands_eV": 1.07}, "ground_state": {"method": "r²SCAN+rVV10", "program": "dft", "energy_above_hull_meV_per_atom": 42, "magnetic_order": "none"}, "notes_on_the_results": {"notes": ["The bands are r²SCAN's, corrected by a fit to HSE06's own levels at 40 k-points. Near the edges the fit misses a point that is left out of it by about 3 meV, on average.", "The bands have a gap of 1.07 eV, against a gap of 0.88 eV in r²SCAN with spin–orbit coupling.", "Within 0.3 eV of their bottom, the conduction bands have minima at the zone-boundary point k = (0, 0.5, 0) (one valley). Here k is in the reciprocal axes of the conventional cell. Valleys with a barrier of under 15 meV between them count as one. Where two bands cross, the interpolation can make the crossing look like a valley.", "The sums count the calculated bands' states within 1.2 eV of the band edges, with BoltzTraP2's limit on the Fermi function's argument (fd._FD_XMAX) set to 60. For the second set, our script finds the mean squared velocity at each energy in bins of 0.005 meV, on up to eight randomly shifted k-meshes.", "BoltzTraP2 interpolated the bands from 1,144 k-points that symmetry leaves distinct, and misses further points near the edges by about 1 meV. The crystal's lattice planes lie up to 11.5 Å apart, so each k-point near a band edge was put on a line of 16 across the zone, at right angles to those planes. As a check, the sums were repeated with lines of half as many, and with a Fourier series that is smoother from one line to the next, each time with other random shifts. That changes the given tables of Seebeck coefficients and conductivities by 2% or less, with a coefficient's size taken as at least 86 μV/K and at most 500.", "The undoped values hang on the gap, and the coefficient above all on the assumption that electrons and holes have the same relaxation time. At 600 and 900 K they hold only for a perfect crystal, since a real one's defects can outnumber so few carriers. At 300 K so few carriers cross the gap that they aren't given.", "A null Seebeck coefficient at one doping is where the Fermi level would lie over 0.5 eV beyond the gap, which wasn't calculated.", "The highest power factor is sought among the dopings of 10¹⁷ to 10²¹ per cm³ that give the coefficient the carriers' own sign, and leave the Fermi level within 0.5 eV of the gap. At 600 and 900 K it is still rising at one of those limits. At 600 and 900 K its coefficient is under 100 μV/K in size, so the carriers' own conduction of heat would leave a poor thermoelectric.", "The remaining notes are on the crystal's structure and ground state.", "At its size, the gap in r²SCAN+rVV10 is typically 20 to 40% too narrow, by our tests, and can be under half the real one."]}, "run_times": {"this_property": ["r²SCAN single point, 2 runs (8 atoms): 10 s (50 k-points) and 25 s (196 k-points) on 4 vCPUs (Intel Xeon 6975P-C).", "r²SCAN single point with band energies, 5 runs (8 atoms, 50 k-points): from 5 s (bands at 6 k-points) to 40 s (bands at 86 k-points) on 4 vCPUs, summing to 71 s.", "r²SCAN+SOC single point with band energies, 5 runs (8 atoms, 50 k-points): from 11 s (bands at 33 k-points) to 38 s (bands at 73 k-points) on 16 vCPUs, summing to 2.1 min.", "r²SCAN+SOC single point with band energies, 3 runs (8 atoms, 50 k-points): from 38 s (bands at 8 k-points) to 93 s (bands at 9 k-points) on 4 vCPUs, summing to 2.9 min.", "Gaussian-process model of a hybrid's correction to the bands, 3 runs: 2 to 3 s each on 4 vCPUs (Intel Xeon), summing to 8 s.", "HSE06+SOC single point with band energies, 2 runs (8 atoms, 18 k-points, light settings): 2.7 min (bands at 14 k-points) and 5.1 min (bands at 18 k-points) on 16 vCPUs (Intel Xeon).", "r²SCAN+SOC single point with band energies, 7 runs (8 atoms, 50 k-points): from 89 s (bands at 116 k-points) to 3.5 min (bands at 117 k-points) on 16 vCPUs (Intel Xeon), summing to 14 min.", "BoltzTraP2, band interpolation and Boltzmann transport, 3 runs (8 atoms, 12 bands): from 37 s to 61 s (both of those: 1,144 irreducible k-points) on 4 vCPUs (AMD EPYC), summing to 2.4 min.", "BoltzTraP2, band interpolation and search for valleys (8 atoms, 12 bands, 332 irreducible k-points): 13 s on 4 vCPUs (AMD EPYC).", "Together these used 6.8 vCPU-hours."]}}